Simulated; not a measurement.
{"formula": "CaCu6Al6", "space_group": "Immm", "property": "Bader charges", "method": {"name": "r²SCAN, with Bader's analysis of the density", "program": "our DFT code", "known_error": "In our tests on over 100 crystals, our DFT code's and VASP's mean charges of an element differed by 0.01 e in the median, and by about 0.3 e at most, in perchlorates, where our DFT code's match a calculation with all the electrons."}, "notes": ["Sites are numbered by element in the order of the structure's list, and are given only where an element's atoms differ by 0.05 e or more.", "A Bader charge is not an oxidation state: in a salt it's usually smaller, and in an alloy it also counts how the atoms share the space.", "Our own script averages the atoms' charges, and gives any maximum of the density on a bond between two like atoms of a non-metal or metalloid to those atoms.", "Electrons between the atoms, as in an electride, count as an atom's unless the density has a maximum there."], "values": {"mean_charges_e": {"Ca": 1.28, "Cu": -1.04, "Al": 0.83}, "charges_of_unlike_sites_e": {"Cu1": -0.83, "Cu2": -1.14, "Al1": 0.7, "Al2": 0.83, "Al3": 0.95}, "mean_basin_volumes_Å3": {"Ca": 12.7, "Cu": 16.9, "Al": 12.1}}, "structure": {"cell": {"a": 5.004, "b": 8.57, "c": 8.699}, "sites": [["Ca", "2a", 0, 0, 0], ["Cu", "4h", 0, 0.2675, 0.5], ["Cu", "8k", 0.25, 0.25, 0.25], ["Al", "4g", 0, 0.3472, 0], ["Al", "4i", 0, 0, 0.3498], ["Al", "4j", 0.5, 0, 0.204]], "relaxed_in": "r²SCAN", "starting_structure": "a calculated one from the Alexandria database"}, "ground_state": {"method": "r²SCAN", "program": "our DFT code", "energy_above_hull_meV_per_atom": 12, "magnetic_order": "none"}, "run_times": {"this_property": ["Our DFT code, r²SCAN single point with Bader charges (13 atoms, 500 k-points): 13 s on 16 vCPUs (AMD EPYC)."]}}